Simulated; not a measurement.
{"formula": "Rb3U3SnSe8", "space_group": "R-3m", "property": "Mössbauer parameters", "of": {"nucleus": "119Sn"}, "method": {"name": "r²SCAN+rVV10", "program": "dft", "known_error": "In our tests its isomer shifts missed 27 measured ones by 0.12 mm/s on average, and its splittings were typically a quarter off, and too large for tin(II)."}, "notes": ["The parameters are for atoms at rest. Velocities are for the γ ray of 23.87 keV. The splitting has the sign of eQVzz, for the excited level's tabulated quadrupole moment Q of −132 mb (Stone, IAEA, INDC(NDS)-0833, 2021).", "The hyperfine field rests on the calculated magnetic order, leaves out its orbital and dipolar parts, and isn't given as a value. At Sb in Pd₂MnSb it was 15% too large (Phys. Rev. C 13, OSTI 7362589).", "The isomer shift is against CaSnO₃ or SnO₂, from the density at the nucleus by a straight line that is fitted to the measured shifts of 27 sites. How well it ranks similar crystals hasn't been tested.", "Spin–orbit coupling is left out, which can move the gradients at and beside U and Sn. In our tests it moved some heavy elements' by next to nothing, and Bi's in Bi₂Se₃ by over half.", "The gradients are those of the magnetic state, whose order, uneven filling of the orbitals or slight distortion can give a site a gradient or an asymmetry that the structure's symmetry forbids.", "The remaining notes are on the crystal's structure and ground state.", "A partly filled 5f shell has several states in r²SCAN, and a calculation can end in one that is up to 0.1 eV per atom above the lowest, with another gap and another ranking of the magnetic orders.", "The ground state's moments on uranium are the spins alone, without the orbital moments that spin–orbit coupling brings. The real moments on uranium, and their order, may be quite different, or they may vanish.", "r²SCAN puts the filled 5f levels of uranium too high and the empty ones too low, which can close a gap, and then makes its magnetic order unreliable.", "r²SCAN+rVV10 can give a metal moments that are too large, or that the real one lacks, and can choose the wrong order."], "caution": "The crystal's structure or ground state is in some doubt; see the notes after the results.", "values": {"sites": {"Sn": {"isomer_shift_mm_per_s": 3.88, "quadrupole_splitting_mm_per_s": 0.16, "Vzz_1e21_V_per_m2": -1.9, "asymmetry": 0, "Vzz_axis": "along c", "contact_hyperfine_field_T": null}}}, "structure": {"cell": {"a": 8.525, "c": 23.581}, "sites": [["Rb", "9d", 0.5, 0, 0.5], ["U", "9e", 0.5, 0, 0], ["Sn", "3a", 0, 0, 0], ["Se", "6c", 0, 0, 0.267], ["Se", "18h", 0.1593, 0.8407, 0.6013]], "relaxed_in": "r²SCAN+rVV10", "starting_structure": "a calculated one from the Alexandria database"}, "ground_state": {"method": "r²SCAN+rVV10", "program": "dft", "energy_above_hull_meV_per_atom": 5, "magnetic_order": "ferromagnetic", "kind_of_order_is_decided_in_this_method": false}, "notes_on_the_results": {"notes": ["At Sn the calculation gives a contact hyperfine field of −22.1 T, counted as positive along the crystal's net spin moment.", "By Löwdin's projections, Sn's valence shell holds 1.91 s and 1.71 p electrons, of which the p orbital along the axis of Vzz holds 0.60 electrons, and the two across it 0.55 each on average. These counts move charge from anions to cations, so they compare only between sites with like neighbours, and to about 0.03 electron. In our tests an imbalance of under 0.2 electron followed the gradient poorly. In a few test crystals an s electron was worth about +3.6 mm/s of shift, and a p electron −0.4.", "The remaining notes are on the crystal's structure and ground state.", "The magnetic order is undecided, since the lowest states are too close to rank with confidence."]}, "run_times": {"this_property": ["r²SCAN+rVV10 single point with electric field gradients, 2 runs (15 atoms, spin-polarised): 2.4 min (6×6×6 k-mesh) and 3.1 min (432 k-points) on 16 vCPUs (Intel Xeon).", "r²SCAN+rVV10 single point (15 atoms, 6×6×6 k-mesh, spin-polarised): 2.0 min on 16 vCPUs (Intel Xeon).", "Together these used 2.0 vCPU-hours."]}}